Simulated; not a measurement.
{"step": "Al(CH3)F2* → Al(CH3)F* + F*", "face": "D0₂₃-ZrAl₃(110)", "about": "Part of a network of reactions for the thermal atomic layer deposition of ZrAl3 on itself. The slab was cut from the crystal at rev-vdW-DF2's lattice (a = 4.007, c = 17.296 Å), and is 8.6 Å thick, with its lowest 57% of atoms held and Al outermost. In rev-vdW-DF2 it had the lowest surface energy of 26 endings of 5 low-index faces that aren't polar, each in its smallest cell, at chemical potentials midway between those of the film's equilibria with its two neighbouring solids. In rev-vdW-DF2's tests of this slab with Cl, CO and an adatom, a finer k-mesh than the energies' moved an energy of adsorption by up to 0.03 eV (1.9%), a wider cell (where the site was the same) by 0.01 eV (0.7%), and more held layers by 0.05 eV (3.6%), where the percentages are of those energies' mean size. The film is taken to be this form of the crystal, though it may grow in another, or be amorphous.", "method": "Plane-wave PAW DFT in our DFT code. rev-vdW-DF2 made the structures and vibrations, from starts that learned potentials proposed, and r²SCAN+rVV10, optB88-vdW and RPBE are single points on those structures. optB88-vdW is close kin to rev-vdW-DF2, so their agreement shows little, and RPBE has no dispersion, so it binds large fragments too weakly. A star marks what is adsorbed. Each fragment is alone in its cell on a clean face, where a film that grows is crowded and rough. Energies are electronic, with no zero-point energy unless they say so. The slab is Al66Zr18, with its lowest 48 atoms held, in a cell of 1.47 nm² by 25 Å, with a dipole correction. Its k-mesh is 2×2 shifted for structures and 3×3 shifted for energies, which are extrapolated from a Gaussian smearing of 0.2 eV. Each energy had a search for lower electronic states. rev-vdW-DF2's also tested for a magnet, and the other methods have spin only where it found one. Wavenumbers are with the slab held still, so by the reduced mass the stretch of a bond to one of its atoms is too low, by up to about half where that atom is much the lighter. Reactants and products are each at their lowest found, and apart, from runs that aren't among those timed here. Free molecules and solids were relaxed in rev-vdW-DF2 too, in cells and meshes of their own, and each method has one cutoff for them and the slab. Atoms count as bonded within 1.22 times the sum of their covalent radii plus 0.1 Å, and hollows of different stacking aren't told apart.", "search": "The learned potential PET-MAD began 18 scans and 40 guesses with the bonds half made, and refined the lowest, which it also tried at 24 other places. Another learned potential climbed from 32 copies of the lowest tops. DFT tried 2 of the lowest paths, and a lower one may exist. Moves between sites and conformers are taken to be faster than the step. One calculator jumped between all these structures, which is the likely cause of any warning on its trajectory's energy.", "known_errors": ["Against 15 barriers of small molecules on Ru, Rh, Ir and NiAl, derived from measurements (three are those of functionals that match molecular beams, one of them RPBE), the mean absolute error was 0.41 eV (46% of the mean size) in rev-vdW-DF2, 0.50 (55%) in r²SCAN+rVV10, 0.35 (39%) in optB88-vdW and 0.16 (18%) in RPBE. On average rev-vdW-DF2 put the 7 from the gas 0.56 eV (77%) too low, the 5 splittings on the surface 0.29 eV (31%) too low and the 3 recombinations 0.28 eV (22%) too high. In rev-vdW-DF2, 29 differences between them of over 0.2 eV (0.87 on average) were 58% off, and 86% had the right sign. So rev-vdW-DF2 missed our pass mark (0.2 eV and 25%, with differences under 50% off and 85% right in sign). RPBE met it. Trends between faces are barely tested. No measured case had a halogen, a precursor or a large ligand, or was on Mo or a silicide.", "In all 26 whole reactions that were checked against tabulated enthalpies (of metal halides, carbonyls and RuO₄), all four methods put the way from the gaseous precursor to the film too far uphill, by a mean 1.6 to 1.9 eV a molecule (47% to 57% of the mean size). Their spread doesn't show this error, and how it's shared among the steps is unknown.", "A random 162 steps were searched again on PET-MAD alone, about three times as hard and from another seed. In rev-vdW-DF2 its top was over 0.1 eV lower (about 14% of a typical barrier) in 24, and that much higher in 11. Only 10 of the lower ones were converged saddles that lead to the products, and those were at most 0.5 eV lower.", "As a test of the program alone, VASP made r²SCAN+rVV10 single points on the same structures for 1099 steps of smaller fragments without spin. Its barriers differed from our DFT code's by a mean 0.004 eV (0.6% of their mean size), and by at most 0.03."], "outcome": "The top is a saddle that was converged on DFT's forces, with a negative curvature along its mode. DFT relaxations from its two sides gave the structures before and after it. Those could stop at 0.05 eV/Å, so either may be a shelf and no true minimum.", "top_above_the_reactants_eV": {"rev-vdW-DF2": 0.45, "r²SCAN+rVV10": 0.55, "optB88-vdW": 0.46, "RPBE": 0.39, "range": "0.16 eV, 35% of their mean size (0.10 eV without RPBE)"}, "top_above_the_free_molecule_eV": {"rev-vdW-DF2": -1.55, "r²SCAN+rVV10": -1.72, "optB88-vdW": -1.55, "RPBE": -0.97, "range": "0.75 eV, 52% of their mean size (0.17 eV without RPBE)", "signs": "agree"}, "reaction_energy_eV": {"rev-vdW-DF2": 0.23, "r²SCAN+rVV10": 0.29, "optB88-vdW": 0.27, "RPBE": 0.21, "range": "0.08 eV, 32% of their mean size (0.06 eV without RPBE)", "signs": "agree"}, "rates": {"about": "By transition-state theory, at kT/h over the highest in free energy of the top and the two sides, with no tunnelling, diffusion or count of equivalent paths. Where two fragments meet, a constant is per site, and is to be multiplied by both coverages. The adsorbate's atoms vibrate harmonically on a rigid slab, with imaginary modes and those under 50 cm⁻¹ raised to that, which understates the entropy of what is loosely bound.", "°C": [200, 300, 400], "forward": {"rev-vdW-DF2_zero_point_change_to_the_top_eV": -0.03, "rev-vdW-DF2_prefactor_over_the_top_at_300_°C_per_s": "1.7e+13", "log10_rate_constant_per_s": {"rev-vdW-DF2": [8.7, 9.5, 10.1], "r²SCAN+rVV10": [7.6, 8.7, 9.4], "optB88-vdW": [8.5, 9.4, 10.0], "RPBE": [9.3, 10.0, 10.5], "range": [1.7, 1.3, 1.1], "range_without_RPBE": [1.1, 0.8, 0.7]}}, "backward": {"rev-vdW-DF2_zero_point_change_to_the_top_eV": -0.01, "rev-vdW-DF2_prefactor_over_the_top_at_300_°C_per_s": "5.0e+12", "log10_rate_constant_per_s": {"rev-vdW-DF2": [10.5, 10.9, 11.2], "r²SCAN+rVV10": [10.0, 10.5, 10.8], "optB88-vdW": [10.7, 11.1, 11.3], "RPBE": [10.8, 11.2, 11.4], "range": [0.8, 0.7, 0.6], "range_without_RPBE": [0.7, 0.6, 0.5]}}, "from_the_gas": {"about": "Of an ideal gas that is trapped at every collision, and then either leaves or takes this step, on 15 sites a nm².", "collisions_per_site_and_s_at_10_Pa": [9000.0, 8200.0, 7600.0], "log10_chance_per_collision": {"rev-vdW-DF2": [0.0, 0.0, 0.0], "r²SCAN+rVV10": [0.0, 0.0, 0.0], "optB88-vdW": [0.0, 0.0, 0.0], "RPBE": [0.0, 0.0, 0.0], "range": [0.0, 0.0, 0.0], "range_without_RPBE": [0.0, 0.0, 0.0]}}}, "in_rev-vdW-DF2": {"apart": {"Al(CH3)F2*": "Al to 2 Al and 1 Zr; F to 1 Al (×2)", "Al(CH3)F*": "Al to 4 Al and 1 Zr; F to 1 Al", "F*": "F to 2 Al"}, "along_the_path": {"before": {"eV_against_the_top_on_the_structures_mesh": -0.43, "parting_Al1–F6_Å": 1.87, "bonded": "Al to 4 Al and 1 Zr; F to 1 Al (×2)"}, "top": {"eV_against_the_top_on_the_structures_mesh": 0.0, "parting_Al1–F6_Å": 3.25, "bonded": "Al to 3 Al and 1 Zr; F to 1 Al (×2)"}, "after": {"eV_against_the_top_on_the_structures_mesh": -0.22, "parting_Al1–F6_Å": 3.75, "bonded": "Al to 3 Al and 1 Zr; F to 2 Al; F to 1 Al"}}, "at_the_top": {"bonds_to_the_slab_Å": {"Al1–Zr(s)": [2.8], "Al1–Al(s)": [2.85, 2.88, 3.05], "F6–Al(s)": [1.73], "F7–Al(s)": [1.88]}, "own_bonds_Å": {"Al1–C2": 1.96, "C2–H3": 1.1, "C2–H4": 1.1, "C2–H5": 1.1, "Al1–F7": 1.87}, "bader_charge_e": -1.42, "bader_charges_e": {"Al1": 1.18, "C2": -0.73, "H3": -0.0, "H4": 0.01, "H5": 0.01, "F6": -0.92, "F7": -0.97}, "work_function_eV": {"clean": 4.21, "with_it": 4.43}, "d_band_centre_of_the_bonded_atoms_when_clean_eV": 1.24, "largest_move_of_a_slab_atom_Å": 0.18, "wavenumbers_cm-1": "79i 58 71 94 108 117 143 182 204 338 430 501 619 626 658 1172 1393 1397 2926 3002 3011", "structure_Å": "Al1 0.00 0.00 1.30; C2 0.24 0.80 3.07; H3 0.76 1.77 3.01; H4 -0.73 0.97 3.55; H5 0.83 0.14 3.73; F6 -3.23 0.09 1.61; F7 0.04 -1.85 1.60; Zr(s) -0.28 0.27 -1.48; Al(s) -2.69 0.79 0.12; Al(s) 2.36 -0.26 -0.34; Al(s) 0.25 -2.43 -0.17"}}, "notes": ["No barrier was sought between the gas and its adsorbed state."], "run_times": ["a search for a fragment's poses with the learned potential PET-MAD (91 atoms): 762 s on 16 vCPUs (Intel Xeon).", "a search for a step's saddles with the learned potential PET-MAD (91 atoms): 1,300 s on 16 vCPUs (Intel Xeon).", "rev-vdW-DF2 search for a saddle and its ends in our DFT code, with the learned potential PET-MAD choosing the steps (91 atoms): 1,434 s on 16 vCPUs (Intel Xeon).", "rev-vdW-DF2 relaxation of a slab in our DFT code (84 atoms): 34 s on 16 vCPUs (Intel Xeon).", "rev-vdW-DF2 single point on a slab in our DFT code, with a search for lower electronic states, 3 runs (84 to 91 atoms): 63 to 656 s each on 16 vCPUs (AMD EPYC, Intel Xeon).", "r²SCAN+rVV10 single point on a slab in our DFT code, with a search for lower electronic states, 2 runs (84 to 91 atoms): 99 to 113 s each on 16 vCPUs (AMD EPYC).", "optB88-vdW single point on a slab in our DFT code, with a search for lower electronic states, 2 runs (84 to 91 atoms): 47 to 56 s each on 16 vCPUs (AMD EPYC).", "RPBE single point on a slab in our DFT code, with a search for lower electronic states, 2 runs (84 to 91 atoms): 30 to 31 s each on 16 vCPUs (AMD EPYC).", "searches for saddles and their ends with a learned potential, and not DFT (91 atoms): 23 s on one shared H100.", "rev-vdW-DF2 force constants of an adsorbate by finite differences in our DFT code, 2 runs (91 atoms): 352 to 522 s each on 16 vCPUs (Intel Xeon)."]}